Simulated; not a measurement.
{"formula": "MnS", "space_group": "P6_3mc", "property": "lattice thermal conductivity", "of": {"temperature_K": 300}, "method": {"name": "the phonons' Boltzmann equation with three-phonon, four-phonon and isotope scattering but none by spins, and wave-like tunnelling between branches, on forces from r²SCAN", "program": "The DFT code, phono3py 4.13 and FourPhonon 1.3, with our own scripts for the force constants", "known_error": "In our test of r²SCAN near 300 K on 44 crystals that are bonded in three dimensions, it lay typically 13% above single crystals' measured values and 50% above polycrystals', and one in ten was off by a factor of 2. None of those was a metal or a magnet, or held hydrogen."}, "notes": ["The conductivity is a mean over directions, for the perfect lattice as it is at 0 K, whether or not that survives to this temperature.", "The force constants were fitted to the forces in 40 randomly displaced supercells, with Born charges found by perturbation theory with PBEsol+U, on the crystal as relaxed in that, with a U of 3.9 eV on Mn.", "The strongest bonds set the cubic forces' share, which says little of a loosely held atom.", "The carriers' medians are weighted by the heat that each mode carries, and that of the free path needn't be the product of the other two. These medians follow whichever modes still carry the heat, so more scattering can raise them.", "Branches are counted from the lowest at each wavevector.", "The phonons' mesh has 3,971 wavevectors, and a listed mode's share of the heat is that of all its equivalent wavevectors together. The modes nearest Γ also stand for the longer waves that the mesh misses, so their shares, and those of the lowest frequencies, depend on the mesh. The four-phonon rates are sampled at random, so the lifetime and share of a mode that is scattered mostly that way can be far off.", "The grains' walls are taken to scatter every phonon.", "The heat capacity and the diffusivity too are the vibrations' alone.", "Wavevectors q are in the reciprocal axes of the conventional cell.", "The remaining notes are on the crystal's structure and ground state.", "r²SCAN can choose the wrong magnetic order, or give one to a crystal that really has none."], "caution": "The crystal's structure or ground state is in some doubt; see the notes after the results.", "values": {"conductivity_W_per_m_K": 17, "conductivity_by_axis_W_per_m_K": {"a": 16, "b": 16, "c": 17}, "isotopically_pure_conductivity_W_per_m_K": 17, "conductivity_in_100_nm_grains_W_per_m_K": 7.2, "frequency_below_which_heat_is_carried_in_100_nm_grains_cm-1": {"50%": 65, "90%": 123}, "percent_of_heat_by_the_lowest_three_branches_in_100_nm_grains": 69, "lattice_thermal_diffusivity_mm2_per_s": 9.5, "isochoric_heat_capacity_MJ_per_m3_K": 1.76, "heat_carriers": {"median_free_path_nm": 140, "median_speed_km_per_s": 2.2, "median_lifetime_ps": 65, "percent_of_heat_capacity_that_carries_half_the_heat": 1.2}, "frequency_below_which_heat_is_carried_cm-1": {"50%": 49, "90%": 86}, "percent_of_heat_by_frequency_cm-1": {"0 to 20": 8, "20 to 40": 32, "40 to 60": 29, "60 to 80": 19, "80 to 100": 6, "100 to 120": 2, "over 120": 4}, "percent_of_heat_by_branch": {"1": 23, "2": 29, "3": 31, "4": 7, "5": 8, "6": 1, "7 to 12": 1}, "modes_that_carry_the_most_heat": [{"branch": 3, "at": "q = (1/19, 0, 1/11)", "equivalent_wavevectors": 12, "frequency_cm-1": 36, "speed_km_per_s": 5.0, "lifetime_ps": 220, "percent_of_heat": 7.4}, {"branch": 3, "at": "q = (1/19, 0, 0)", "equivalent_wavevectors": 6, "frequency_cm-1": 25, "speed_km_per_s": 4.9, "lifetime_ps": 350, "percent_of_heat": 6.6}, {"branch": 3, "at": "q = (0, 0, 1/11)", "equivalent_wavevectors": 2, "frequency_cm-1": 26, "speed_km_per_s": 5.5, "lifetime_ps": 360, "percent_of_heat": 2.9}, {"branch": 2, "at": "q = (1/19, 0, 1/11)", "equivalent_wavevectors": 12, "frequency_cm-1": 16, "speed_km_per_s": 2.7, "lifetime_ps": 250, "percent_of_heat": 2.5}, {"branch": 3, "at": "q = (1/19, 1/19, 1/11)", "equivalent_wavevectors": 12, "frequency_cm-1": 51, "speed_km_per_s": 4.8, "lifetime_ps": 90, "percent_of_heat": 2.3}, {"branch": 3, "at": "q = (1/19, 0, 2/11)", "equivalent_wavevectors": 12, "frequency_cm-1": 55, "speed_km_per_s": 5.0, "lifetime_ps": 80, "percent_of_heat": 2.1}, {"branch": 3, "at": "q = (1/19, 1/19, 0)", "equivalent_wavevectors": 6, "frequency_cm-1": 43, "speed_km_per_s": 4.7, "lifetime_ps": 150, "percent_of_heat": 2.0}, {"branch": 1, "at": "q = (1/19, 0, 0)", "equivalent_wavevectors": 6, "frequency_cm-1": 11, "speed_km_per_s": 2.1, "lifetime_ps": 390, "percent_of_heat": 1.4}], "heat_capacity_weighted_anharmonic_linewidth_percent_of_frequency": 1.9, "cubic_forces_at_classical_thermal_displacements_percent_of_harmonic": 23, "four_phonon_percent_of_heat_carrying_phonons_scattering": 31, "tunnelling_percent_of_conductivity": 0}, "structure": {"cell": {"a": 3.92, "c": 6.426}, "sites": [["Mn", "2b", "1/3", "2/3", 0], ["S", "2b", "1/3", "2/3", 0.3744]], "relaxed_in": "r²SCAN", "starting_structure": "a calculated one from the Materials Project"}, "ground_state": {"method": "r²SCAN", "program": "dft", "energy_above_hull_meV_per_atom": 0, "magnetic_order": "antiferromagnetic"}, "notes_on_the_results": {"notes": ["The forces are those of the antiferromagnetic state that was calculated, at 0 K. Its spins then have less symmetry than the crystal, so the fit averages the force constants over their domains, and misses the harmonic forces by 5.7%. Heat that the spins carry is left out, and so is their scattering of phonons. That scattering would lower the lattice's part, above all where the spins are disordered. In our test at 300 K, MnF₂, MnO and MnTe, and NiO and Fe₂O₃ with a U, came out at 0.7 to 1.4 times their measured conductivities, but Cr₂O₃ at 3.4 times.", "The conductivity would be 59% higher without four-phonon scattering, and unchanged in the relaxation-time approximation.", "Our own correction for the longest sound waves, which phono3py's mesh samples poorly, gives 10% of the conductivity.", "By the fitted force constants, the lowest optical mode at Γ is 62 cm⁻¹, moving the atoms mostly perpendicular to c, with 67% of its kinetic energy on Mn and 33% on S; and the lowest mode of the waves that double the cell, at A, is 45 cm⁻¹, moving the atoms mostly perpendicular to c, with 65% of its kinetic energy on Mn and 35% on S. A mode can be low because its atoms are heavy, so these shares needn't show which atom is held most loosely.", "A separate calculation of its harmonic spectrum, by frozen waves, found no imaginary mode at its own wavevectors.", "The remaining notes are on the crystal's structure and ground state.", "In its magnetic order, a distortion strains the crystal by up to 0.3%, which is averaged out in the structure that is given.", "Without a U, the gap in r²SCAN of a compound with moments on an open d shell can be several times too narrow."]}, "run_times": {"this_property": ["Drawing of randomly displaced supercells: 1 s on 4 vCPUs (AMD EPYC).", "r²SCAN single point, 44 runs (spin-polarised): from 18 s (48 atoms, 2×2×2 k-mesh) to 78 s (80 atoms, 12 k-points) on 16 vCPUs (AMD EPYC), summing to 24 min.", "PBEsol+U single point, 2 runs (16 atoms, spin-polarised): 14 s (36 k-points) and 26 s (120 k-points) on 4 vCPUs (AMD EPYC).", "PBEsol+U relaxation (16 atoms, 36 k-points, spin-polarised, 5 steps): 9 s on 16 vCPUs (AMD EPYC).", "PBEsol+U single point with band energies, 2 runs (16 atoms, 120 k-points, spin-polarised): 7 s (bands at 8 k-points) and 24 s (bands at 66 k-points) on 16 vCPUs (AMD EPYC).", "PBEsol+U DFPT permittivity and Born charges with their ground state (16 atoms, 48 k-points, further k-points of its own for the field's response, spin-polarised): 42 s on 16 vCPUs (AMD EPYC).", "phono3py and FourPhonon, phonon Boltzmann transport with three-phonon scattering and randomly sampled four-phonon processes, after a fit of force constants to given forces (4 atoms, 3,971 three-phonon q-points): 3.7 min on 16 vCPUs (AMD EPYC).", "Together these used 7.9 vCPU-hours."]}}